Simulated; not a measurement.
{"formula": "MgMo2O2(PO4)2", "space_group": "P1", "property": "magnetic ordering temperature, exchange couplings and magnons", "method": {"name": "r²SCAN+U (U = 2.7 eV on Mo) fit to collinear orders' energies, with a classical Monte Carlo", "program": "The DFT code and UppASD 6.0.2", "known_error": "On oxides and fluorides with a U it was mostly too low, and came within a quarter of the measured ordering temperature for 7 of 9 in our first test but only 1 of 11 in a second, where it gave 0.1 to 2 times the measured one, and it was far too high for a ferromagnetic iodide."}, "notes": ["The Curie–Weiss temperature is much rougher than an ordering temperature, and can have the wrong sign where couplings compete.", "A coupling's neighbours are the number of such pairs that an atom of its first site has, on average.", "With a U the couplings and magnons may still be too strong. Classical spins order too low, which can hide that in the temperature.", "An element's sites are numbered as they come in the structure.", "The remaining notes are on the crystal's structure and ground state.", "The gap in r²SCAN+U may be too narrow, but a U on Mo or W can also open a gap in a crystal that is really a metal.", "r²SCAN+U can choose the wrong magnetic order, or give one to a crystal that really has none."], "caution": "Some of these results are doubtful; see the notes after them.", "structure": {"cell": {"a": 5.269, "b": 5.411, "c": 7.33, "alpha": 108.52, "beta": 108.82, "gamma": 93.04}, "sites": [["Mg", "1a", 0, 0, 0], ["Mo", "1a", 0.6827, 0.4416, 0.0723], ["Mo", "1a", 0.6819, 0.9488, 0.5586], ["P", "1a", 0.078, 0.5503, 0.7944], ["P", "1a", 0.3093, 0.3347, 0.3523], ["O", "1a", 0.0191, 0.7889, 0.7213], ["O", "1a", 0.3727, 0.1203, 0.4485], ["O", "1a", 0.3824, 0.5639, 0.8768], ["O", "1a", 0.3886, 0.2548, 0.1557], ["O", "1a", 0.4246, 0.6121, 0.5029], ["O", "1a", 0.6775, 0.0972, 0.833], ["O", "1a", 0.7229, 0.7728, 0.3213], ["O", "1a", 0.9299, 0.2885, 0.626], ["O", "1a", 0.9745, 0.6207, 0.9815], ["O", "1a", 0.9935, 0.2834, 0.2533]], "relaxed_in": "r²SCAN+U (U = 2.7 eV on Mo)", "starting_structure": "a calculated one from the Materials Project"}, "values": {"neel_temperature_K": null, "mean_field_temperature_K": 223, "curie_weiss_temperature_K": 134, "model_keeps_the_order": true, "magnon_bandwidth_meV": 154, "mean_spins_with_what_they_induce_μB": {"Mo1": 3.0, "Mo2": 1.0}, "chief_couplings": [{"pair": "Mo1–Mo2", "distance_Å": 3.75, "neighbours": 1, "J_meV": 47.4}, {"pair": "Mo1–Mo2", "distance_Å": 3.86, "neighbours": 1, "J_meV": 10.3}]}, "ground_state": {"method": "r²SCAN+U", "program": "dft", "energy_above_hull_meV_per_atom": 106, "magnetic_order": "antiferromagnetic"}, "notes_on_the_results": {"notes": ["The couplings are from the energies of collinear orders, with the relaxed crystal held. 29 runs were made, in cells of up to 30 atoms, of which 9 are left out, for moments that changed their sizes or directions. The k-meshes have 27 to 54 points.", "They are fitted to E = −Σ J e·e over pairs of unit vectors, so a positive J favours parallel spins. There are 7 couplings, out to 5.3 Å, which take in those of longer bonds. Of the couplings, 5 are too small to tell from none, and taken as none. The fit has no separate term for one bond within that reach, at 5.33 Å, so its coupling is either missing or taken in by others. The fit misses the energies by 1.3 meV per spin, where those energies span 49 meV per spin. So large a misfit could hide weak couplings that matter, so the results are rough.", "All of one atom's couplings add up to: Mo1 +57.7, Mo2 +57.7 meV.", "In the model this order is stable against every small turn, so no spiral, canting or other order lies lower.", "In a classical Monte Carlo (UppASD) it orders at 5.2 K, against 223 K in mean field. Its couplings of over a twentieth of the strongest join the spins only into chains. The Monte Carlo's figure then rests on what little holds the order together, and on the shape of the sample that was simulated, so it isn't given as a value. Whether and where the real crystal orders would also depend on quantum fluctuations and on the anisotropy, which is left out.", "The magnons are from linear spin-wave theory without anisotropy, and a softer mode lies below the long waves, so no speed is given for them.", "With the same couplings, quantum spins that all had one S would have mean-field and Curie–Weiss temperatures (S + 1)/S times as large as these classical ones. But the model's moments differ in size, and if the real spins do too, no such factor holds.", "The remaining notes are on the crystal's structure and ground state.", "Another structure of this formula, one from the Materials Project in space group P-1, lies 69 meV per atom below the crystal."]}, "run_times": {"this_property": ["r²SCAN+U single point, 27 runs (30 atoms, spin-polarised): from 9 s (3×3×3 k-mesh) to 50 s (36 k-points) on 16 vCPUs, summing to 10 min.", "r²SCAN+U single point, 2 runs (15 atoms, 54 k-points, spin-polarised): 52 to 58 s each on 4 vCPUs (Intel Xeon).", "UppASD, classical Heisenberg Monte Carlo temperature scan with the model's ground state and spin waves (4 spins and 4 couplings per cell, supercells of some thousands of spins): 17 s on 16 vCPUs (Intel Xeon).", "Together these used 2.9 vCPU-hours."]}}